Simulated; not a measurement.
{"formula": "RbLaNb2O7", "space_group": "Imma", "property": "effective masses", "method": {"name": "r²SCAN without spin–orbit coupling or phonons, as the bare bands' conductivity masses, averaged over each edge's carriers at 300 K", "program": "The DFT code and BoltzTraP2 26.3.1", "known_error": "We have no test on bands as narrow as its holes', whose masses depend strongly on the functional, and whose real carriers often hop as small polarons, while in our tests the electrons' masses of 12 semiconductors were 8% off HSE06's."}, "notes": ["A carrier's mass is the harmonic mean over directions.", "The distance to the next band is the least at one k-point, among the states within 0.1 eV of the edge.", "Values are capped at 50 mₑ. A heavier mass is only rough, and the interpolation's noise can make it far too light.", "Coordinates of k are in the reciprocal axes of the conventional cell.", "The remaining notes are on the crystal's structure and ground state.", "The gap in r²SCAN is typically 20 to 30% too narrow, by our tests."], "caution": "Some of these results are doubtful; see the notes after them.", "values": {"electron_mass_mₑ": 0.63, "electron_masses_by_direction_mₑ": {"along a": 0.4, "along c": 0.45, "along b": "over 50"}, "electron_density_of_states_mass_mₑ": 2.0, "effective_density_of_conduction_states_at_300_K_per_cm3": 7.3e+19, "conduction_bottom_at": "zone-boundary point k = (0, 1, 0)", "distance_to_the_next_conduction_band_eV": 0.0, "hole_mass_mₑ": 5.7, "hole_masses_by_direction_mₑ": {"along a": 3.1, "along c": 5.5, "along b": 45}, "hole_density_of_states_mass_mₑ": 9.3, "effective_density_of_valence_states_at_300_K_per_cm3": 7.2e+20, "valence_top_at": "near k = (0.26, 0.5, 0.5)", "distance_to_the_next_valence_band_eV": 0.01}, "structure": {"cell": {"a": 5.481, "b": 22.207, "c": 5.519}, "sites": [["Rb", "4a", 0, 0, 0], ["La", "4e", 0, 0.25, 0.013], ["Nb", "8h", 0, 0.1468, 0.5045], ["O", "4e", 0, 0.25, 0.4395], ["O", "8g", 0.25, 0.1559, 0.25], ["O", "8g", 0.25, 0.6748, 0.25], ["O", "8h", 0, 0.068, 0.5495]], "relaxed_in": "r²SCAN", "starting_structure": "a calculated one from the Materials Project"}, "ground_state": {"method": "r²SCAN", "program": "dft", "energy_above_hull_meV_per_atom": 11, "magnetic_order": "none"}, "notes_on_the_results": {"notes": ["Electrons, whose edge lies at the zone-boundary point k = (0, 1, 0): 0.40 mₑ along a, 0.45 along c and 2300 along b, with a harmonic mean of 0.63. Their density-of-states mass, with all bands and valleys, is 2.04 mₑ. At the edge's own wavevector, the next band lies 0.01 eV higher. Among the states within 0.1 eV of the edge, that vertical distance falls to zero.", "HSE06 puts the conduction bottom at Γ, so the electrons' masses may differ from these."]}, "run_times": {"this_property": ["r²SCAN single point with band energies, 6 runs (22 atoms, 25 k-points): from 10 s (bands at 40 k-points) to 37 s (bands at 320 k-points) on 16 vCPUs (AMD EPYC), summing to 2.5 min.", "r²SCAN single point with band energies (22 atoms, 25 k-points, bands at 2 k-points): 9 s on 4 vCPUs (AMD EPYC).", "BoltzTraP2, band interpolation and Boltzmann transport (22 atoms, 10 bands, 672 irreducible k-points): 19 s on 4 vCPUs (AMD EPYC).", "Together these used 43 vCPU-minutes."]}}